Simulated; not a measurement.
{"formula": "FeSiO3", "space_group": "Pbca", "property": "the elastic constants, and the bulk, shear and Young's moduli", "method": {"name": "small strains, starting from the crystal as relaxed in r²SCAN+U (U = 2.5 eV on Fe)", "program": "our DFT code", "run_in": "r²SCAN+U", "as_run": ["Our DFT code strained the relaxed crystal, in r²SCAN+U."], "in_general": "The cell is strained slightly along each independent direction, its atoms are relaxed, and the elastic constants are read from the stresses, in the ground state's own method and magnetic order. The moduli are Hill's means for a dense polycrystal at 0 K. They say how a perfect crystal gives at first, and nothing of when it yields or breaks. Our DFT code, VASP or ABINIT gives the forces and stresses, and our own scripts fit the constants to them. Outside our DFT code they also relax the atoms, and they correct VASP's stress for its cutoff."}, "notes": ["Our DFT code strained the relaxed crystal, in r²SCAN+U."], "structure": {"cell": {"a": 5.258, "b": 18.475, "c": 9.092}, "sites": [["Fe", "8c", 0.1261, 0.1246, 0.1551], ["Fe", "8c", 0.1297, 0.1226, 0.5126], ["Si", "8c", 0.049, 0.7265, 0.6609], ["Si", "8c", 0.2151, 0.0262, 0.8337], ["O", "8c", 0.0381, 0.6863, 0.1587], ["O", "8c", 0.0562, 0.6863, 0.504], ["O", "8c", 0.0803, 0.552, 0.7039], ["O", "8c", 0.183, 0.1969, 0.7349], ["O", "8c", 0.1918, 0.5662, 0.9807], ["O", "8c", 0.2174, 0.5617, 0.3348]], "relaxed_in": "r²SCAN+U (U = 2.5 eV on Fe)", "starting_structure": "a measured one from the Crystallography Open Database"}, "values": {"bulk_modulus_in_GPa": 93, "shear_modulus_in_GPa": 54, "Young's_modulus_in_GPa": 136}, "notes_on_the_results": {"notes": ["Elastic constants in GPa (atoms relaxed under strains of about 1%, x along a and y in the plane of a and b): C₁₁ = 154, C₁₂ = 62.8, C₁₃ = 39.3, C₂₂ = 195, C₂₃ = 84.8, C₃₃ = 139, C₄₄ = 49.4, C₅₅ = 64.3, C₆₆ = 62.3.", "A polycrystal, by Hill's mean: bulk modulus 93.0 GPa, shear modulus 54.1 GPa, Young's modulus 136 GPa, Poisson's ratio 0.26."]}, "run_times": {"this_calculation": ["Our DFT code, r²SCAN+U relaxation in a fixed cell for the elastic constants, 7 runs (80 atoms, 24 k-points, spin-polarised): from 6.0 min (5 steps) to 15 min (6 steps) on 16 vCPUs, summing to 67 min."]}}